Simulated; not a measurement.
{"conductor": "Ru (hcp)", "boundary": "(21-31) twin boundary", "disorientation_deg": 32, "guest": "Mg", "series": ["The resistance that guests add to the (21-31) twin boundary of Ru (hcp)", "The resistance that Mg adds to conductors' grain boundaries"], "method": "Landauer transmission at zero bias between two semi-infinite perfect crystals, from plane-wave PAW DFT in our DFT code, in r²SCAN, PBEsol and LAK (the meta-GGA of Lebeda, Aschebrock and Kümmel), all on one structure. The junction's potential comes from a slab of 108 atoms, with about 15 Å or more of each crystal, k-points that span 38 Å or more, a Gaussian smearing of 0.1 eV and no search for lower electronic states. Each crystal's potential comes from a bulk run of its own. The plane waves fade out smoothly around 450 eV in r²SCAN, 360 eV in PBEsol and 570 eV in LAK. The conductance per area, G, is averaged over the electrons' energies at 300 K, with the atoms at rest, and is summed over 640 inequivalent k-points in r²SCAN, which the program refined. With G₁ and G₂ the perfect crystals' ballistic conductances, the specific resistance is 1/G − (1/G₁ + 1/G₂)/2, a formula that takes the arriving electrons' directions to be randomised. 1 fΩ m² is 10⁻¹⁵ Ω m². Those sizes and methods are of the cell with 3.21 guests per nm². The clean boundary has the same cutoffs, in its own repeat.", "structure_found_by": "The clean boundary is flat, ordered and at 0 K. 1,665 trials on interatomic potentials, ranked by the learned potential PET-MAD, proposed its forms. r²SCAN relaxed the best in a periodic bicrystal, whose boundaries are about 12 Å apart, and this is the lowest that ended soundly, or the simplest that ties with it. It was then set between two perfect crystals at r²SCAN's lattice, which were held at the offset of that bicrystal's grains, and r²SCAN relaxed the 18 Å between them again, in a slab with about 7 Å or more of each. At 1.07 guests per nm², a learned potential proposed the guest's sites, r²SCAN relaxed 7 of them, and the lowest sound one was taken. Each denser cell starts from that site in a smaller repeat, with no new search, so it needn't be the lowest form at its coverage, and whether it would form wasn't calculated. Every cell was relaxed as a bicrystal with guests at one of its two boundaries, whose grains could part and slide, and then between perfect crystals as the clean one was. The guests are an ordered array, and not a random one. The dilute guest had no moment over 0.1 μB, so no cell has spin.", "tests": "On 15 ordered grain boundaries in 11 conductors, 25 Å of each crystal in the slab changed the resistance by at most 0.5%. Relaxing a region about 10 Å thicker around each of those boundaries changed its resistance by at most 2%. As a second code, SIESTA with TBtrans repeated 200 of our smaller ordered boundaries in PBEsol, on the same structures and by the same formula. Of those, 95 had a guest, and 183 were drawn at random. It gave no result on 2 more. Our DFT code's whole resistance differed from SIESTA's by a median 1.3%, and by at most 20%. In seven null tests, in which the guest was the host's own atom in a shaken supercell, the resistance came within 1.5% of the clean boundary's, and our margin for a real change is twice that. Without the refined run, what the guests add in the main method moved by a median 0.2% of the clean boundary's resistance, and by at most 3%, in 51 cells of 19 cases. A null test at copper's coherent twin was then 3.6% off, so without that run the margin is 7% at a boundary that reflects under a tenth.", "lab_check": "We found no usable measurement of what a known amount of an impurity adds to a boundary's resistance. On elemental metals' clean boundaries this method missed its lab check, as in earlier studies, since real polycrystals resisted up to several times as much.", "the_dilute_site": {"about": "In r²SCAN, PBEsol and RPBE, on r²SCAN's structures, scaled to each method's lattice, at a fixed length and at 0 K. A negative energy favours the boundary over the guest's lowest site in the bulk. In 20 tests, twice the area moved such an energy by about 0.04 eV on average (3 to 6% of the mean size), and by 0.2 eV at most. The lab check above isn't of these energies.", "sort": "in place of Ru", "distance_from_the_boundary's_plane_A": 0.19}, "by_coverage": [{"guests_per_nm2": 1.07, "guests'_spacing_along_their_rows_and_between_those_A": [8.9, 10.5], "doubts": ["Some of these results are doubtful; see the notes after them."], "results": {"r²SCAN": {"specific_resistance_fOhm_m2": 0.83, "conductance_per_fOhm_m2": 0.6715, "perfect_crystal's_ballistic_conductance_per_fOhm_m2": 1.52, "percent_of_channels_reflected": 55.8, "program's_estimate_of_the_k_sum's_error_in_the_conductance_percent": 0.9}, "PBEsol": {"specific_resistance_fOhm_m2": 0.83, "conductance_per_fOhm_m2": 0.6702, "perfect_crystal's_ballistic_conductance_per_fOhm_m2": 1.51, "percent_of_channels_reflected": 55.6, "program's_estimate_of_the_k_sum's_error_in_the_conductance_percent": 0.9}, "LAK": {"specific_resistance_fOhm_m2": 0.844, "conductance_per_fOhm_m2": 0.666, "perfect_crystal's_ballistic_conductance_per_fOhm_m2": 1.52, "percent_of_channels_reflected": 56.2, "program's_estimate_of_the_k_sum's_error_in_the_conductance_percent": 0.9}}, "clean_boundary's_specific_resistance_fOhm_m2": {"r²SCAN": 0.767, "PBEsol": 0.767, "LAK": 0.778}, "added_resistance_fOhm_m2": {"r²SCAN": 0.063, "PBEsol": 0.063, "LAK": 0.065}, "added_as_percent_of_the_clean": {"r²SCAN": 8, "PBEsol": 8, "LAK": 8}, "agreement": "All 3 methods with a value have it raise the resistance, by 8%.", "in_r²SCAN": {"guest's_neighbours_within_1.25_times_its_shortest_bonds_A": {"Ru": [2.65, 2.67, 2.68, 2.76, 2.81, 2.82, 2.83, 2.88, 2.89, 2.89, 2.89, 2.92]}, "widening_over_the_clean_boundary_A": 0.04, "grains'_slide_from_the_start_A": 0.09, "largest_change_in_a_distance_under_3.5_A_from_the_start_A": 0.08, "guest's_Bader_charge_e": 1.59}, "notes_on_the_results": {"doubts": ["In r²SCAN and PBEsol and LAK this cell or the clean one lacks the second, refined self-consistent run, so their difference is less sure."]}}, {"guests_per_nm2": 3.21, "guests'_spacing_along_their_rows_and_between_those_A": [5.0, 6.2], "doubts": ["Some of these results are doubtful; see the notes after them."], "results": {"r²SCAN": {"specific_resistance_fOhm_m2": 0.966, "conductance_per_fOhm_m2": 0.6149, "perfect_crystal's_ballistic_conductance_per_fOhm_m2": 1.52, "percent_of_channels_reflected": 59.4, "program's_estimate_of_the_k_sum's_error_in_the_conductance_percent": 0.8}, "PBEsol": {"specific_resistance_fOhm_m2": 0.96, "conductance_per_fOhm_m2": 0.6159, "perfect_crystal's_ballistic_conductance_per_fOhm_m2": 1.51, "percent_of_channels_reflected": 59.2, "program's_estimate_of_the_k_sum's_error_in_the_conductance_percent": 0.8}, "LAK": {"specific_resistance_fOhm_m2": 0.988, "conductance_per_fOhm_m2": 0.6075, "perfect_crystal's_ballistic_conductance_per_fOhm_m2": 1.52, "percent_of_channels_reflected": 60.0, "program's_estimate_of_the_k_sum's_error_in_the_conductance_percent": 0.8}}, "clean_boundary's_specific_resistance_fOhm_m2": {"r²SCAN": 0.767, "PBEsol": 0.767, "LAK": 0.778}, "added_resistance_fOhm_m2": {"r²SCAN": 0.199, "PBEsol": 0.193, "LAK": 0.209}, "added_as_percent_of_the_clean": {"r²SCAN": 26, "PBEsol": 25, "LAK": 27}, "agreement": "All 3 methods with a value have it raise the resistance, by 25% to 27%.", "in_r²SCAN": {"guest's_neighbours_within_1.25_times_its_shortest_bonds_A": {"Ru": [2.7, 2.71, 2.72, 2.72, 2.74, 2.79, 2.81, 2.91, 2.93, 2.97, 2.97, 3.0]}, "widening_over_the_clean_boundary_A": 0.14, "grains'_slide_from_the_start_A": 0.36, "largest_change_in_a_distance_under_3.5_A_from_the_start_A": 0.3, "guest's_Bader_charge_e": 1.59}, "notes_on_the_results": {"doubts": ["From its start at the searched site the grains slid by 0.4 Å, and neighbours' distances changed by up to 0.3 Å. So the boundary has changed its form, and the added resistance includes that.", "In r²SCAN and PBEsol and LAK this cell or the clean one lacks the second, refined self-consistent run, so their difference is less sure."]}}], "the_boundary": {"about": "In r²SCAN, for the clean boundary in the periodic bicrystal. A bond joins atoms within 3.24 Å. An atom is disturbed if its neighbours lie, as a root mean square, over a tenth of the shortest bond from their places in either grain.", "lattice_constants_A": [2.704, 2.704, 4.262], "energy_J_m2": 1.965, "excess_volume_A3_per_A2": 0.3, "repeat's_area_A2": 31.1, "the_boundary's_plane_is": "no mirror or glide plane", "disturbed_atoms_per_nm2": 35.3, "net_bonds_missing_per_nm2": 22.5, "shortest_distances_A": {"bicrystal": {"Ru–Ru": 2.33}, "bulk": {"Ru–Ru": 2.64}}}, "structure_at_3.21_guests_per_nm2": {"guest's_place_among_the_atoms_between_counted_from_0": 19, "repeat_in_the_plane_A": [[5.0477, 0.0, 0.0], [-1.4262, 6.1701, 0.0]], "lower_crystal": {"fills_the_heights_below_A": 3.778, "vectors_A": [[5.0477, 0.0, 0.0], [-1.4262, 6.1701, 0.0], [1.4486, 2.1125, 0.8666]], "atoms_A": [["Ru", -0.524, 2.921, 6.017], ["Ru", -3.048, 2.625, 6.739]]}, "atoms_between_A": [["Ru", 1.274, 2.463, 4.135], ["Ru", 0.202, 4.866, 4.285], ["Ru", 2.723, 4.571, 5.009], ["Ru", 3.077, 0.809, 5.146], ["Ru", 0.553, 0.51, 5.87], ["Ru", -0.521, 2.926, 6.008], ["Ru", 2.008, 2.622, 6.731], ["Ru", 0.925, 5.04, 6.902], ["Ru", 3.451, 4.737, 7.633], ["Ru", 3.808, 0.978, 7.762], ["Ru", 1.277, 0.687, 8.47], ["Ru", 0.187, 3.067, 8.591], ["Ru", 2.723, 2.818, 9.31], ["Ru", 1.605, 5.197, 9.486], ["Ru", -0.877, 4.875, 10.215], ["Ru", 4.512, 1.151, 10.305], ["Ru", 1.936, 0.878, 11.096], ["Ru", 0.951, 3.277, 11.128], ["Ru", 3.447, 2.858, 11.957], ["Mg", 2.462, 5.592, 12.305], ["Ru", -0.081, 6.13, 13.176], ["Ru", 0.876, 3.567, 13.427], ["Ru", 3.493, 3.968, 14.203], ["Ru", 4.52, 1.564, 14.257], ["Ru", 1.978, 1.814, 14.972], ["Ru", 1.63, 5.599, 15.096], ["Ru", -0.901, 5.878, 15.847], ["Ru", 0.195, 3.476, 16.029], ["Ru", 2.708, 3.782, 16.698], ["Ru", 3.803, 1.367, 16.835], ["Ru", 1.285, 1.659, 17.563], ["Ru", 0.93, 5.428, 17.703], ["Ru", 3.452, 5.725, 18.428], ["Ru", -0.525, 3.309, 18.587], ["Ru", 1.998, 3.609, 19.313], ["Ru", 3.075, 1.201, 19.449], ["Ru", 0.551, 1.494, 20.172], ["Ru", 0.196, 5.256, 20.312], ["Ru", 2.722, 5.554, 21.034], ["Ru", 3.794, 3.147, 21.182]], "upper_crystal": {"fills_the_heights_above_A": 21.542, "vectors_A": [[-5.0477, 0.0, 0.0], [1.4262, -6.1701, 0.0], [-1.4486, -2.1125, 0.8666]], "atoms_A": [["Ru", 4.519, 3.311, 18.581], ["Ru", 7.043, 3.607, 19.303]]}}, "run_times": ["r²SCAN relaxation between two leads, in our DFT code (72 atoms): 11 s on one H200.", "r²SCAN relaxation of a bicrystal and its third vector, in our DFT code, 2 runs (168 atoms): 310 to 434 s each on 32 vCPUs (AMD EPYC 9755).", "r²SCAN relaxation between two leads, in our DFT code, 2 runs (72 to 216 atoms): 113 to 681 s each on 32 vCPUs (AMD EPYC 9755).", "r²SCAN transmission in our DFT code (324 atoms): 357 s on one H100.", "PBEsol transmission in our DFT code, 2 runs (108 to 324 atoms): 102 to 369 s each on one H100.", "LAK transmission in our DFT code (324 atoms): 658 s on one H100.", "r²SCAN transmission in our DFT code, 2 runs (108 atoms): 1,034 to 1,850 s each on 32 vCPUs (AMD EPYC, AMD EPYC 9755).", "LAK transmission in our DFT code, 2 runs (108 atoms): 1,801 to 2,725 s each on 32 vCPUs (AMD EPYC, AMD EPYC 9755).", "r²SCAN relaxation of a bicrystal and its third vector, in our DFT code, 2 runs (56 atoms): 125 to 406 s each on 16 vCPUs (Intel Xeon, Intel Xeon 6975P-C).", "PBEsol transmission in our DFT code (108 atoms): 2,661 s on 32 vCPUs (Intel Xeon)."]}